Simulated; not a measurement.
{"formula": "BaCeO3", "space_group": "Pnma", "property": "band gap", "method": {"name": "HSE06, without phonons or spin–orbit coupling, but for the values that name the coupling", "program": "dft", "known_error": "In our three tests on gaps that end in an empty f level, HSE06 without spin–orbit coupling lay 0 to 1.1 eV above the measured optical gap."}, "notes": ["The change that spin–orbit coupling makes to the gap is from HSE06 made self-consistent with it."], "values": {"band_gap_eV": 4.13, "gap_type": "direct", "valence_top_at": "Γ", "conduction_bottom_at": "Γ", "least_direct_gap_eV": 4.13, "band_gap_with_spin_orbit_eV": 3.85, "least_direct_gap_with_spin_orbit_eV": 3.85}, "measured": ["The measured optical gap is 4.1 eV, at an unstated temperature, by optical absorption spectroscopy, taken here to be of the form with space group Pnma (quoted by Swift et al., Physical Review B, 2015).", "A measured optical gap includes the effect of vibrations, which usually narrow it, by as much as 1 eV in the widest gaps. The exciton's binding lowers it too, and only some calculations include that. It can lie above a calculated one where the gap is indirect or forbidden, or where it is read from a Tauc plot, which depends on the kind of transition that is assumed.", "Measured: band gap 4.1 eV (optical absorption).", "Measured: band gap 3.2 eV (perovskite).", "Measured: optical gap 3.1 eV (powder, onset of absorption edge, air-annealed, optical transmission)."], "structure": {"cell": {"a": 6.238, "b": 8.799, "c": 6.249}, "sites": [["Ba", "4c", 0.0228, 0.25, 0.4927], ["Ce", "4a", 0, 0, 0], ["O", "4c", 0.4827, 0.25, 0.5789], ["O", "8d", 0.2215, 0.5427, 0.7224]], "relaxed_in": "r²SCAN", "starting_structure": "a measured one from the Crystallography Open Database"}, "ground_state": {"method": "r²SCAN", "program": "dft", "energy_above_hull_meV_per_atom": 0, "band_gap_eV": 2.51, "magnetic_order": "none"}, "run_times": {"this_property": ["HSE06 single point with band energies, 2 runs (20 atoms): 2.8 min (36 k-points, bands at 6 k-points) and 2.8 min (3×3×3 k-mesh, bands at 7 k-points) on 16 vCPUs (AMD EPYC).", "r²SCAN+SOC single point with band energies (20 atoms, 24 k-points, with a search for the band edges over many further k-points): 23 s on 16 vCPUs (AMD EPYC).", "HSE06+SOC single point (20 atoms, 3×3×3 k-mesh): 12 min on 16 vCPUs (AMD EPYC).", "Together these used 4.8 vCPU-hours."]}}